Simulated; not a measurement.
{"formula": "Rb5O2Br", "space_group": "Cmcm", "property": "Bader charges", "method": {"name": "r²SCAN+rVV10, with Bader's analysis of the density", "program": "our DFT code", "known_error": "In our tests on over 100 crystals, our DFT code's and VASP's mean charges of an element differed by 0.01 e in the median, and by about 0.3 e at most, in perchlorates, where our DFT code's match a calculation with all the electrons."}, "notes": ["A Bader charge is not an oxidation state: in a salt it's usually smaller, and in an alloy it also counts how the atoms share the space.", "Our own script averages the atoms' charges, and gives any maximum of the density on a bond between two like atoms of a non-metal or metalloid to those atoms."], "caution": "The crystal's structure or ground state is in some doubt; see the notes after the results.", "structure": {"cell": {"a": 5.682, "b": 12.537, "c": 13.965}, "sites": [["Rb", "4c", 0, 0.1979, 0.25], ["Rb", "8f", 0, 0.0526, 0.615], ["Rb", "8f", 0, 0.3392, 0.5273], ["O", "8f", 0, 0.1456, 0.0582], ["Br", "4c", 0, 0.4815, 0.25]], "relaxed_in": "r²SCAN+rVV10", "starting_structure": "a calculated one from the Alexandria database"}, "values": {"mean_charges_e": {"Rb": 0.76, "O": -1.49, "Br": -0.85}, "mean_basin_volumes_Å3": {"Rb": 30.0, "O": 22.0, "Br": 46.9}}, "ground_state": {"method": "r²SCAN+rVV10", "program": "our DFT code", "energy_above_hull_meV_per_atom": 55, "magnetic_order": "none"}, "notes_on_the_results": {"notes": ["The basins leave out 3% of the cell, where the density is under 0.001 electrons per bohr³.", "The remaining notes are on the crystal's structure and ground state.", "The crystal's relaxation moved far from the starting structure.", "At its size, the gap in r²SCAN+rVV10 is typically 20 to 40% too narrow, by our tests, and can be under half the real one."]}, "run_times": {"this_property": ["Our DFT code, r²SCAN+rVV10 single point with Bader charges (16 atoms, 80 k-points): 16 s on 16 vCPUs (Intel Xeon)."]}}